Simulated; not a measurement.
{"formula": "Ca6Rh2Au", "space_group": "Immm", "property": "orbital make-up of the electronic states", "method": {"name": "r²SCAN, with Löwdin's projections of the states", "program": "our DFT code", "known_error": "In our tests on 61 crystals, our DFT code and VASP agreed within 0.05 eV on a centre and 1 point on a share nine times in ten, but another choice of orbitals often changes a share by 10 to 60% of itself, and typically moves a centre by 0.1 eV, or by 0.3 for an early metal's d and 0.7 for a metal's p."}, "notes": ["Our DFT code projects the states on free atoms' orbitals, made orthogonal by Löwdin's method, and our own script averages over energy, so counts and shares are approximate.", "A shell's centre is the mean energy of the middle 80% of its filled states, over all its element's atoms, and its marks are the means around their 10% and 90% points. Its count includes its share of the bonds, so a formally empty shell has one too.", "Energies are from the Fermi level, and states are counted down to −12 eV. A shell may have gaps between its marks, so its centre is a mean and needn't be a level. Weight in a distant band can pull a mark far out, and the centre too.", "Densities of states are of both spins, and are converged to about 5%, except beside narrow peaks and in dips. Those at the Fermi level are averaged over about 0.1 eV, so beside a steep edge they take in its tail.", "The rest of the states lies in shells that aren't named, such as most elements' outer s, or in no orbital, as between the atoms. Most metals' empty p shells aren't projected on, so their neighbours' counts and shares take in part of that weight.", "The empty d shell of Ca is projected on for the shares, and not for the counts.", "The d shell of Ca is wide enough to take in part of the neighbours' states, so its weight at the Fermi level can be too high.", "These states are calculated without spin–orbit coupling, which would split Au 5d."], "caution": "The crystal's structure or ground state is in some doubt; see the notes after the results.", "structure": {"cell": {"a": 9.568, "b": 9.569, "c": 10.673}, "sites": [["Ca", "8l", 0, 0.3058, 0.2453], ["Ca", "8m", 0.1764, 0, 0.1596], ["Ca", "8n", 0.2848, 0.3231, 0], ["Rh", "4g", 0, 0.1914, 0], ["Rh", "4i", 0, 0, 0.3759], ["Au", "2b", 0, 0.5, 0.5], ["Au", "2d", 0.5, 0, 0.5]], "relaxed_in": "r²SCAN", "starting_structure": "a calculated one from the Alexandria database"}, "values": {"filled_shells": {"Rh 4d": {"electrons_per_atom": 9.0, "centre_eV": -1.88, "lower_mark_eV": -2.6, "upper_mark_eV": -1.0}, "Au 5d": {"electrons_per_atom": 9.8, "centre_eV": -4.45, "lower_mark_eV": -4.7, "upper_mark_eV": -4.2}}, "states_at_the_fermi_level_per_eV_per_atom": 0.49, "mean_states_per_eV_per_atom_in_ranges_from_the_fermi_level": {"−1.5 to 0 eV": 0.65, "−0.3 to 0 eV": 0.53, "0 to 0.3 eV": 0.52, "0 to 1.5 eV": 0.73}, "shares_at_the_fermi_level_percent": {"Ca 3d": 48, "Rh 4d": 14, "Au 5d": 1, "the rest": 37}, "states_at_the_fermi_level_per_eV_per_atom_of_its_element": {"Ca 3d": 0.35, "Rh 4d": 0.31, "Au 5d": 0.037}}, "ground_state": {"method": "r²SCAN", "program": "our DFT code", "energy_above_hull_meV_per_atom": 45, "magnetic_order": "ferromagnetic"}, "notes_on_the_results": {"notes": ["Within 1.5 eV of the Fermi level the density of states, per eV and atom and averaged over about 0.1 eV, is highest (1.41) at the lower end of that range. Within 1.5 eV of the Fermi level it is lowest (0.47) at +0.05 eV.", "The remaining notes are on the crystal's structure and ground state.", "DFT often gives a metal weak moments that the real one lacks, so this one's may not be real."]}, "run_times": {"this_property": ["Our DFT code, r²SCAN single point with density of states, 4 runs (18 atoms, 6×6×6 k-mesh, 10×10×10 k-mesh for the density of states, spin-polarised): 3.4 to 4.1 min each on 16 vCPUs (AMD EPYC), summing to 16 min.", "Of these, the runs added for the analysis of the shells (methods run: r²SCAN) used 2.0 vCPU-hours.", "Of these, the runs added for the analysis of the Fermi level (methods run: r²SCAN) used 2.2 vCPU-hours.", "A calculation may also rest on runs that weren't added for it."]}}